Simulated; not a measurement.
{"step": "SiHC(CH3)(NCH3)2* → SiC(CH3)(NCH3)2* + H*", "face": "Ir(111)", "about": "Part of a network of reactions for the thermal atomic layer deposition of Ir on itself. The slab was cut from the crystal at rev-vdW-DF2's lattice (a = 3.859 Å), and is 11.1 Å thick, with its lowest 67% of atoms held. In rev-vdW-DF2's tests of this slab with Cl, CO and an adatom, a finer k-mesh than the energies' moved an energy of adsorption by up to 0.02 eV (1.0%), a wider cell (where the site was the same) by 0.05 eV (2.3%), and more held layers by 0.06 eV (2.9%), where the percentages are of those energies' mean size.", "method": "Plane-wave PAW DFT in our DFT code. rev-vdW-DF2 made the structures and vibrations, from starts that learned potentials proposed, and r²SCAN+rVV10, optB88-vdW and RPBE are single points on those structures. optB88-vdW is close kin to rev-vdW-DF2, so their agreement shows little, and RPBE has no dispersion, so it binds large fragments too weakly. A star marks what is adsorbed. Each fragment is alone in its cell on a clean face, where a film that grows is crowded and rough. Energies are electronic, with no zero-point energy unless they say so. The slab is Ir96, with its lowest 64 atoms held, in a cell of 1.03 nm² by 30 Å, with a dipole correction. Its k-mesh is 2×2 shifted for structures and 3×3 shifted for energies, which are extrapolated from a Gaussian smearing of 0.2 eV. Each energy had a search for lower electronic states. rev-vdW-DF2's also tested for a magnet, and the other methods have spin only where it found one. Wavenumbers are with the slab held still, so by the reduced mass the stretch of a bond to one of its atoms is too low, by up to about half where that atom is much the lighter. Reactants and products are each at their lowest found, and apart, from runs that aren't among those timed here. Atoms count as bonded within 1.22 times the sum of their covalent radii plus 0.1 Å, and hollows of different stacking aren't told apart.", "search": "The learned potential PET-MAD began 36 scans and 80 guesses with the bonds half made, and refined the lowest. Another learned potential climbed from 32 copies of the lowest tops. DFT tried 1 of the lowest paths, and a lower one may exist. Moves between sites and conformers are taken to be faster than the step. One calculator jumped between all these structures, which is the likely cause of any warning on its trajectory's energy.", "known_errors": ["Against 15 barriers of small molecules on Ru, Rh, Ir and NiAl, derived from measurements (three are those of functionals that match molecular beams, one of them RPBE), the mean absolute error was 0.41 eV (46% of the mean size) in rev-vdW-DF2, 0.50 (55%) in r²SCAN+rVV10, 0.35 (39%) in optB88-vdW and 0.16 (18%) in RPBE. On average rev-vdW-DF2 put the 7 from the gas 0.56 eV (77%) too low, the 5 splittings on the surface 0.29 eV (31%) too low and the 3 recombinations 0.28 eV (22%) too high. In rev-vdW-DF2, 29 differences between them of over 0.2 eV (0.87 on average) were 58% off, and 86% had the right sign. So rev-vdW-DF2 missed our pass mark (0.2 eV and 25%, with differences under 50% off and 85% right in sign). RPBE met it. Trends between faces are barely tested. No measured case had a halogen, a precursor or a large ligand, or was on Mo or a silicide.", "A random 162 steps were searched again on PET-MAD alone, about three times as hard and from another seed. In rev-vdW-DF2 its top was over 0.1 eV lower (about 14% of a typical barrier) in 24, and that much higher in 11. Only 10 of the lower ones were converged saddles that lead to the products, and those were at most 0.5 eV lower.", "As a test of the program alone, VASP made r²SCAN+rVV10 single points on the same structures for 1099 steps of smaller fragments without spin. Its barriers differed from our DFT code's by a mean 0.004 eV (0.6% of their mean size), and by at most 0.03."], "outcome": "On the lowest proposed path DFT couldn't converge this step's saddle, so the barrier is only an estimate, which may be too high or too low. The top is no stationary point: DFT relaxed it with its reacting coordinates held where PET-MAD's path was highest, and with springs on any other bond within the adsorbate that was about to part. ", "in_rev-vdW-DF2": {"apart": {"SiC(CH3)(NCH3)2*": "N to 2 Ir (×2); Si to 3 Ir", "H*": "H to 1 Ir"}, "at_the_top": {"bonds_to_the_slab_Å": {"N5–Ir(s)": [1.98], "Si11–Ir(s)": [2.3, 2.37, 2.55], "N13–Ir(s)": [2.11, 2.27]}, "own_bonds_Å": {"C1–N5": 1.46, "N5–C6": 1.36, "C6–C7": 1.51, "C6–Si11": 2.31, "Si11–H12": 1.6, "C6–N13": 1.46, "N13–C14": 1.48}, "bader_charge_e": 0.56, "bader_charges_e": {"C1": 0.32, "N5": -0.98, "C6": 0.56, "C7": 0.03, "Si11": 1.55, "N13": -0.89, "C14": 0.3}, "work_function_eV": {"clean": 5.75, "with_it": 4.07}, "d_band_centre_of_the_bonded_atoms_when_clean_eV": -2.13, "largest_move_of_a_slab_atom_Å": 0.23, "wavenumbers_cm-1": "291i 79 113 120 141 153 234 256 260 287 301 327 360 378 390 430 483 502 596 620 726 761 916 981 998 1053 1060 1072 1082 1106 1183 1307 1349 1367 1385 1387 1399 1407 1415 1439 1450 1607 2795 2885 2931 2939 2947 2969 2997 3019 3053", "structure_Å": "C1 0.00 0.00 2.93; H2 0.04 -0.88 3.60; H3 -0.91 -0.09 2.31; H4 -0.08 0.92 3.53; N5 1.17 0.00 2.06; C6 2.40 -0.16 2.62; C7 2.47 -0.20 4.13; H8 2.09 -1.15 4.54; H9 1.87 0.62 4.54; H10 3.50 -0.06 4.49; Si11 3.58 1.67 1.87; H12 4.08 1.96 3.36; N13 3.27 -1.05 1.86; C14 4.30 -1.68 2.71; H15 3.82 -2.31 3.48; H16 4.97 -0.94 3.18; H17 4.94 -2.36 2.10; Ir(s) 1.05 0.12 0.08; Ir(s) 3.95 0.04 0.19; Ir(s) 2.44 2.55 0.07; Ir(s) 5.22 2.49 0.09; Ir(s) 2.53 -2.25 0.08"}}, "notes": ["SiHC(CH3)(NCH3)2* has no energy, as it relaxed to Me-amd* + SiH*."], "run_times": ["a search for a fragment's poses with the learned potential PET-MAD (113 atoms): 1,172 s on 16 vCPUs (Intel Xeon).", "a search for a step's saddles with the learned potential PET-MAD (113 atoms): 3,666 s on 16 vCPUs (AMD EPYC).", "rev-vdW-DF2 search for a saddle and its ends in our DFT code, with the learned potential PET-MAD choosing the steps (113 atoms): 1,417 s on 16 vCPUs (AMD EPYC).", "rev-vdW-DF2 relaxation of a slab in our DFT code (96 atoms): 58 s on 16 vCPUs (AMD EPYC).", "rev-vdW-DF2 single point on a slab in our DFT code, with a search for lower electronic states, 3 runs (96 to 113 atoms): 37 to 535 s each on 16 vCPUs (AMD EPYC).", "r²SCAN+rVV10 single point on a slab in our DFT code, with a search for lower electronic states, 2 runs (96 to 113 atoms): 276 to 427 s each on 16 vCPUs (AMD EPYC, Intel Xeon).", "optB88-vdW single point on a slab in our DFT code, with a search for lower electronic states, 2 runs (96 to 113 atoms): 70 to 207 s each on 16 vCPUs (AMD EPYC, Intel Xeon).", "RPBE single point on a slab in our DFT code, with a search for lower electronic states, 2 runs (96 to 113 atoms): 52 to 57 s each on 16 vCPUs (AMD EPYC).", "searches for saddles and their ends with a learned potential, and not DFT (113 atoms): 14 s on one shared H100.", "rev-vdW-DF2 force constants of an adsorbate by finite differences in our DFT code, 3 runs (113 atoms): 753 to 1,253 s each on 16 vCPUs (AMD EPYC)."]}